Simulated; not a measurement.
{"formula": "K2SO3", "space_group": "P-3m1", "property": "Seebeck coefficient against doping and temperature", "of": {"carriers": "holes"}, "method": {"name": "Boltzmann equation at a constant relaxation time, on HSE06's bands with spin–orbit coupling, as our own script fitted them to its levels and r²SCAN's", "program": "The DFT code and BoltzTraP2 26.3.1", "known_error": "In our only tests with gaps over 1 eV in r²SCAN, on three oxides and TiCoSb, whose gaps reach 2.2 eV, it fell short of all 14 measured coefficients, typically by a third."}, "notes": ["BoltzTraP2 interpolated the bands from 82 k-points that symmetry leaves distinct, and misses further points near the edges by about 2 meV.", "Each mass is that of one parabolic band with as many holes and the same conductivity or Seebeck coefficient.", "The values without an axis are for grains of all orientations side by side.", "While one sign of carrier conducts, the coefficient depends on how the relaxation time changes with energy, and not on its length. The second set of values has scattering in proportion to the density of states, which in doped crystals missed measurements by more, nearly always falling short, and sometimes had the wrong sign.", "Doping only moves the Fermi level in the static crystal's bands, which is crude at 10²¹ per cm³. Phonon drag and polarons are left out, and whether the crystal can be so doped or so heated isn't calculated.", "The remaining notes are on the crystal's structure and ground state.", "The gap in r²SCAN is typically 20 to 30% too narrow, by our tests."], "caution": "Some of these results are doubtful; see the notes after them.", "values": {"net_doping_per_cm3": [1e+18, 1e+19, 1e+20, 1e+21], "seebeck_coefficient_microvolt_per_K": {"300 K": [742, 544, 346, 157], "600 K": [818, 620, 422, 227], "900 K": [849, 651, 452, 254]}, "seebeck_coefficient_with_scattering_by_density_of_states_microvolt_per_K": {"300 K": [704, 506, 308, 116], "600 K": [797, 599, 401, 212], "900 K": [862, 664, 466, 274]}, "seebeck_coefficient_by_axis_microvolt_per_K": {"a": {"300 K": [729, 530, 332, 138], "600 K": [796, 598, 400, 204], "900 K": [831, 633, 434, 237]}, "c": {"300 K": [868, 670, 473, 282], "600 K": [895, 697, 498, 294], "900 K": [891, 693, 494, 291]}}, "conductivity_over_relaxation_time_1e18_per_ohm_m_s": {"300 K": [0.0033, 0.033, 0.32, 2.9], "600 K": [0.0024, 0.024, 0.24, 2.2], "900 K": [0.002, 0.02, 0.2, 1.9]}, "conductivity_over_relaxation_time_by_axis_1e18_per_ohm_m_s": {"a": {"300 K": [0.0045, 0.044, 0.44, 3.8], "600 K": [0.0028, 0.028, 0.28, 2.5], "900 K": [0.0021, 0.021, 0.21, 1.9]}, "c": {"300 K": [0.00092, 0.0093, 0.094, 1.2], "600 K": [0.0016, 0.016, 0.16, 1.7], "900 K": [0.0017, 0.017, 0.17, 1.8]}}, "fermi_level_below_the_valence_band_top_eV": {"300 K": [-0.17, -0.11, -0.05, 0.02], "600 K": [-0.39, -0.27, -0.15, -0.02], "900 K": [-0.63, -0.45, -0.27, -0.08]}, "conductivity_mass_in_electron_masses": {"300 K": [8.6, 8.6, 8.7, 9.7], "600 K": [12, 12, 12, 13], "900 K": [14, 14, 14, 15]}, "seebeck_mass_in_electron_masses": {"300 K": [6.9, 6.8, 6.8, 6.5], "600 K": [6.2, 6.2, 6.2, 6.0], "900 K": [5.2, 5.2, 5.2, 5.0]}, "highest_power_factor_over_relaxation_time_1e10_W_per_m_K2_s": {"300 K": 7.2, "600 K": 12, "900 K": 12}, "doping_at_that_power_factor_per_cm3": {"300 K": 9e+20, "600 K": 1e+21, "900 K": 1e+21}, "seebeck_coefficient_at_that_power_factor_microvolt_per_K": {"300 K": 168, "600 K": 227, "900 K": 254}, "gap_of_these_bands_eV": 6.37}, "structure": {"cell": {"a": 5.945, "c": 6.953}, "sites": [["K", "1a", 0, 0, 0], ["K", "1b", 0, 0, 0.5], ["K", "2d", "1/3", "2/3", 0.1724], ["S", "2d", "1/3", "2/3", 0.6795], ["O", "6i", 0.1973, 0.8027, 0.7682]], "relaxed_in": "r²SCAN", "starting_structure": "a calculated one from the Materials Project"}, "ground_state": {"method": "r²SCAN", "program": "dft", "energy_above_hull_meV_per_atom": 86, "magnetic_order": "none"}, "notes_on_the_results": {"notes": ["The holes are so heavy that they may hop rather than move in bands, which the calculation assumes.", "The bands are r²SCAN's, corrected by a fit to HSE06's own levels at 74 k-points. Near the edges the fit misses a point that is left out of it by about 13 meV, on average.", "The bands have a gap of 6.37 eV, against a gap of 5.36 eV in r²SCAN with spin–orbit coupling.", "Within 0.3 eV of their top, the valence bands have maxima at A (one valley) and at H (2 valleys, 0.12 eV lower). Near the conduction band's bottom the fit misses one of HSE06's own levels by 112 meV. Valleys with a barrier of under 15 meV between them count as one.", "The highest power factor is sought among the dopings of 10¹⁷ to 10²¹ per cm³ that give the coefficient the carriers' own sign, and leave the Fermi level within 0.5 eV of the gap. At 600 and 900 K it is still rising at one of those limits."]}, "run_times": {"this_property": ["r²SCAN+SOC single point with band energies, 4 runs (12 atoms, 4×4×4 k-mesh): from 5 s (bands at 4 k-points) to 28 s (bands at 91 k-points) on 16 vCPUs, summing to 54 s.", "Gaussian-process model of a hybrid's correction to the bands, 4 runs: 1 to 2 s each on 4 vCPUs (Intel Xeon), summing to 6 s.", "HSE06+SOC single point with band energies, 3 runs (12 atoms, 18 k-points, light settings): from 79 s (bands at 20 k-points) to 2.2 min (bands at 28 k-points) on 16 vCPUs, summing to 5.3 min.", "BoltzTraP2, band interpolation and Boltzmann transport (12 atoms, 8 bands, 82 irreducible k-points): 4 s on 4 vCPUs (Intel Xeon).", "BoltzTraP2, band interpolation and search for valleys (12 atoms, 8 bands, 82 irreducible k-points): 2 s on 4 vCPUs (Intel Xeon).", "Together these used 1.7 vCPU-hours."]}}